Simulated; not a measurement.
{"film": "amorphous In–Zn oxide (In:Zn = 5:1)", "defect": "one added H", "method": "Plane-wave PAW DFT in VASP 6.6.1, with the potentials In_d, Ga_d_GW, Zn, O and H, at 450 eV, in a periodic amorphous cell of about 72 metal atoms, made self-consistent at the one k-point (¼, ¼, ¼). Each run begins with a rough one in PBEsol, which in a charged cell gives a BRMIX warning, as it starts from neutral atoms. Every run is a single point at a structure that r²SCAN relaxed in our DFT code, in a cell that a learned potential had quenched. A defect's structure is a minimum from a search about one site. It needn't be the lowest there, nor its charge the stable one. The cell has one defect for about 100 O, and a uniform background cancels any charge. Its O are matched to the perfect film's by the least movement, which also names any vacant site, and a distance from the defect is from the nearest of that site and its H. The O K edge is the absorption of X-rays by one O's 1s electron, in the dipole approximation, as the mean of three polarisations. The cell is made self-consistent, without spin, with a whole 1s electron or half of one taken from that O and from the cell, in the meta-GGA r²SCAN or LAK. With that density held, the empty levels are found at four special k-points. A line's energy is its level, plus the cost in total energy of the whole hole in the same functional, plus one constant for each method, which puts crystalline ZnO's highest peak at 537.6 eV, the median of seven published spectra, which span 1.1 eV. Lines are Gaussians, 1 eV wide at half height, and there are no vibrations or excitations of a second electron. Everything is for 528 to 548 eV. The edge is where the cross-section first reaches 0.25 Mb, the mean energy is weighted by it, and a peak is a maximum that stands out by 3% of the highest. An initial-state shift is the depth of r²SCAN's 1s level with no hole, less the mean in the perfect cell. For that, the levels of the half of the atoms that lie furthest from the defect are aligned with the perfect cell's. The O is the hydroxyl's, or at a vacancy the one within 4 Å whose level the vacancy changes most, up or down. It's compared with the O at the same site of the perfect film. A film's spectrum would be the mean over all its O. The initial-state shifts aren't corrected for the charged defect's periodic images or background. In, Ga and Zn count as bonded to O within 2.65, 2.35 and 2.5 Å, and to H within 2.45, 2.2 and 2.25, and H to O within 1.3.", "film's_making": "The film is modelled by 7 cubic, periodic and stoichiometric cells of 174 atoms, with no surface and no hydrogen of their own. A learned potential cooled each from a melt, at 30 K/ps from 1,900 to 700 K, at no pressure. Most compositions were cooled more slowly, but those like this one then tend to crystallise. 1 more of this film's cells was dropped for beginning to crystallise. r²SCAN relaxed the cells to zero pressure, though a cube keeps a shear stress of about 1 GPa, and aged them: it put a vacancy (neutral, and +2) or a proton at each O, or a hydride beside each metal atom, relaxed, undid that and relaxed again, and kept any form that was over 0.04 eV lower with no O–O or metal–metal bond. A wider search can still find lower ones. A sputtered or ALD film isn't made so, and its structure may differ.", "known_errors": "At three sites in r²SCAN with a whole hole, a 3×3×3 mesh in place of the four k-points changed the cross-section by 1% on average, and moved the edge and peaks by at most 0.1 eV, though a faint peak can come or go. No larger cell was tried, and no second code has repeated a spectrum.", "lab_check": "Six measured peaks of crystalline β-Ga₂O₃, In₂O₃ and Mg(OH)₂ were compared with our nearest ones. On the scale that we had fixed beforehand, from the highest peaks of ZnO and MgO, r²SCAN's with a whole hole were 1.0 eV off on average, or 30% of the peaks' spacing, which misses our bar of 15%. That matched different peaks of MgO, so after seeing the spectra we set the scale here on ZnO alone. On it the miss is 0.5 eV (15%) with a whole hole in either functional, which is no fresh test. Half a hole does as well on the oxides, but gives no separate first peak in the hydroxide. The heights weren't checked, and we found no measured spectrum of a film like these or of a defect.", "series": "O K edges: added H atoms in amorphous In–Zn oxide (In:Zn = 5:1)", "cell": {"name": "cell 3, site 139", "atoms_with_no_defect": "In60 Zn12 O102", "side_Å": 13.24, "film's_density_g/cm³": 6.63}, "charge": "+1", "hydrogen_is": "a hydroxyl", "atoms_within_4_Å_of_the_defect_or_described_below,_by_their_numbers_in_this_cell,_xyz_in_Å": "H 174: 0.00 0.00 0.00; O 139: 0.55 -0.72 -0.36; O 80: -0.50 2.25 0.84; In 22: -0.83 -2.19 -1.34; Zn 65: -2.27 1.32 0.63; O 147: -2.27 -0.33 1.58; In 47: 0.90 -2.29 1.38; In 20: 1.42 0.04 -2.53; O 152: -0.01 1.56 -2.62; O 84: -2.60 -0.97 -1.37; In 50: 2.84 0.87 1.11; O 97: 3.04 0.22 -0.95; O 160: -0.87 -3.04 0.56; In 29: -0.52 2.96 -1.15; O 171: -0.46 -0.98 -3.09; O 96: 2.40 -0.94 2.05; O 113: -2.39 1.93 -1.26; In 3: -2.09 0.51 -2.92; Zn 69: -1.90 -2.24 2.23; O 119: 2.19 -3.19 -0.06; O 156: 2.44 2.95 0.74", "about_this_form": ["A wider search in r²SCAN has since found a lower form at this site and charge.", "The film doesn't go back once this defect is undone, so its changes include a lasting rearrangement."], "O": "atom 139", "is": "a hydroxyl's O", "neighbours_(and_how_many_O_each_metal_has)": "In at 2.24 Å (6 O), In at 2.37 Å (6 O), In at 2.46 Å (6 O); H at 0.971 Å", "from_the_defect_Å": 0.97, "in_the_perfect_film": "Zn at 2.07 Å (4 O), In at 2.16 Å (5 O), In at 2.19 Å (6 O), In at 2.33 Å (6 O)", "moved_from_there_Å": 0.29, "initial-state_shift_in_r²SCAN_eV": 0.8, "of_which_the_change_from_the_perfect_film_eV": 0.55, "absorption_in_the_perfect_film": {"cross-section_in_Mb_at_every_0.5_eV_from_528_eV": {"r²SCAN, whole hole": "0.00 0.00 0.00 0.00 0.01 0.03 0.08 0.18 0.38 0.70 0.95 0.96 0.96 1.02 0.96 0.84 0.67 0.53 0.53 0.62 0.69 0.76 0.77 0.75 0.66 0.52 0.42 0.38 0.35 0.32 0.27 0.22 0.21 0.24 0.27 0.28 0.29 0.30 0.32 0.33 0.33", "r²SCAN, half a hole": "0.00 0.00 0.00 0.01 0.03 0.07 0.13 0.23 0.40 0.67 0.90 0.99 1.09 1.14 1.06 0.94 0.77 0.67 0.72 0.80 0.87 0.92 0.97 0.98 0.86 0.69 0.57 0.52 0.47 0.39 0.30 0.26 0.27 0.30 0.31 0.32 0.32 0.34 0.35 0.35 0.39", "LAK, whole hole": "0.00 0.00 0.00 0.00 0.01 0.03 0.08 0.19 0.39 0.70 0.92 0.90 0.91 1.01 0.98 0.82 0.65 0.52 0.51 0.57 0.65 0.73 0.75 0.72 0.64 0.51 0.41 0.38 0.35 0.32 0.27 0.22 0.21 0.24 0.27 0.28 0.29 0.29 0.31 0.32 0.33"}, "peaks_in_eV_(and_Mb)": {"r²SCAN, whole hole": "533.2 (0.98), 534.5 (1.02), 538.9 (0.77)", "r²SCAN, half a hole": "534.4 (1.14), 539.3 (0.99)", "LAK, whole hole": "533.2 (0.93), 534.6 (1.02), 538.8 (0.75)"}, "edge_eV": {"r²SCAN, whole hole": 531.71, "r²SCAN, half a hole": 531.57, "LAK, whole hole": 531.69}, "mean_energy_eV": {"r²SCAN, whole hole": 537.99, "r²SCAN, half a hole": 538.13, "LAK, whole hole": 538.0}}, "absorption_with_the_defect": {"cross-section_in_Mb_at_every_0.5_eV_from_528_eV": {"r²SCAN, whole hole": "0.00 0.00 0.00 0.00 0.00 0.00 0.00 0.01 0.04 0.10 0.23 0.44 0.75 1.16 1.48 1.49 1.12 0.72 0.52 0.52 0.62 0.76 0.89 0.89 0.72 0.57 0.54 0.56 0.51 0.43 0.39 0.36 0.37 0.39 0.32 0.29 0.32 0.34 0.33 0.33 0.37", "r²SCAN, half a hole": "0.00 0.00 0.00 0.00 0.00 0.00 0.01 0.02 0.05 0.10 0.18 0.30 0.50 0.76 0.99 1.21 1.23 0.93 0.74 0.69 0.71 0.79 1.03 1.20 1.02 0.81 0.80 0.79 0.68 0.58 0.50 0.47 0.49 0.43 0.36 0.36 0.38 0.37 0.36 0.38 0.43", "LAK, whole hole": "0.00 0.00 0.00 0.00 0.00 0.00 0.00 0.02 0.06 0.13 0.26 0.47 0.76 1.15 1.47 1.46 1.15 0.78 0.52 0.47 0.56 0.69 0.81 0.84 0.72 0.58 0.52 0.53 0.52 0.45 0.40 0.37 0.37 0.38 0.34 0.29 0.30 0.33 0.34 0.33 0.35"}, "peaks_in_eV_(and_Mb)": {"r²SCAN, whole hole": "535.2 (1.54), 539.2 (0.92)", "r²SCAN, half a hole": "535.8 (1.27), 539.5 (1.20)", "LAK, whole hole": "535.2 (1.52), 539.3 (0.85)"}, "edge_eV": {"r²SCAN, whole hole": 533.05, "r²SCAN, half a hole": 533.33, "LAK, whole hole": 532.98}, "mean_energy_eV": {"r²SCAN, whole hole": 538.87, "r²SCAN, half a hole": 539.48, "LAK, whole hole": 538.84}}, "change_from_the_perfect_film_eV": {"edge": {"r²SCAN, whole hole": 1.34, "r²SCAN, half a hole": 1.76, "LAK, whole hole": 1.29}, "mean energy": {"r²SCAN, whole hole": 0.89, "r²SCAN, half a hole": 1.35, "LAK, whole hole": 0.84}}, "run_times": ["r²SCAN ground state, with core levels and field gradients, in VASP, 2 runs (174 to 175 atoms): 604 to 826 s each on 16 vCPUs (AMD EPYC).", "r²SCAN single point with a core hole, and its absorption at that density, in VASP, 2 runs (174 to 175 atoms): 1,277 to 2,238 s each on 16 vCPUs (AMD EPYC).", "r²SCAN single point with half a core hole, and its absorption at that density, in VASP, 2 runs (174 to 175 atoms): 1,318 to 1,620 s each on 16 vCPUs (AMD EPYC).", "LAK single point with a core hole, and its absorption at that density, in VASP, 2 runs (174 to 175 atoms): 2,602 to 2,639 s each on 16 vCPUs (AMD EPYC).", "LAK ground state, with core levels and field gradients, in VASP, 2 runs (174 to 175 atoms): 675 to 941 s each on 16 vCPUs (AMD EPYC, Intel Xeon)."]}